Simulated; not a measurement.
{"formula": "VAl3", "space_group": "I4/mmm", "property": "plasma frequency and Fermi velocity", "method": {"name": "r²SCAN", "program": "The DFT code and BoltzTraP2 26.3.1", "known_error": "In our tests on 28 metals, its plasma frequencies missed the measured ones by 13% in the median and were mostly too high, most of all in the magnets Fe and FeSn, at 1.7 and 2.6 times the measured."}, "notes": ["BoltzTraP2 interpolated the bands from 1066 irreducible k-points. The sums over the Fermi surface are at 300 K, without spin–orbit coupling. The plasma frequency is Drude's, unscreened. All electrons are taken to have one mean free path λ, which isn't calculated. Correlations that make electrons heavier are left out.", "The remaining notes are on the crystal's structure and ground state.", "A crystal with this formula and space group has been made, but this one began from another, predicted structure, and needn't have the same arrangement of atoms."], "caution": "The crystal's structure or ground state is in some doubt; see the notes after the results.", "values": {"plasma_frequency_eV": 3.28, "rms_fermi_velocity_1e5_m_per_s": 3.45, "resistivity_times_mean_free_path_1e-16_ohm_m2": 16.8, "lowest_plasma_frequency_eV": 2.45, "highest_plasma_frequency_eV": 3.62, "resistivity_times_mean_free_path_along_best_axis_1e-16_ohm_m2": 14.1, "resistivity_times_mean_free_path_along_worst_axis_1e-16_ohm_m2": 27.3}, "structure": {"cell": {"a": 3.788, "c": 16.153}, "sites": [["V", "4e", 0, 0, 0.123], ["Al", "4c", 0, 0.5, 0], ["Al", "4d", 0, 0.5, 0.25], ["Al", "4e", 0, 0, 0.3766]], "relaxed_in": "r²SCAN", "starting_structure": "a calculated one from the Alexandria database"}, "ground_state": {"method": "r²SCAN", "program": "dft", "energy_above_hull_meV_per_atom": 77, "magnetic_order": "none"}, "notes_on_the_results": {"notes": ["The plasma frequency is 3.62 eV in the ab plane and 2.45 along c, with a root mean square of 3.28. On their own k-mesh, these sums have 0.50 states per eV and atom at the Fermi level.", "The resistivity times λ is 14.1 × 10⁻¹⁶ Ω m² in the ab plane and 27.3 along c, with a harmonic mean of 16.8.", "The remaining notes are on the crystal's structure and ground state.", "The crystal lies 77 meV per atom above another structure of this formula, one from the Materials Project in space group I4/mmm too but with its atoms arranged differently."]}, "run_times": {"this_property": ["r²SCAN single point with band energies, 2 runs (8 atoms, 512 k-points): 7 s (bands at 65 k-points) and 9 s (bands at 161 k-points) on 4 vCPUs (Intel Xeon).", "r²SCAN single point with band energies, 5 runs (8 atoms, 512 k-points): from 7 s (bands at 320 k-points) to 13 s (bands at 1,066 k-points) on 16 vCPUs (Intel Xeon), summing to 46 s.", "BoltzTraP2, band interpolation and Boltzmann transport, 4 runs (8 atoms, 7 bands): from 4 s (65 irreducible k-points) to 13 s (1,066 irreducible k-points) on 4 vCPUs (AMD EPYC), summing to 26 s.", "Together these used 15 vCPU-minutes."]}}